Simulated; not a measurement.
{"formula": "KInZrF6", "space_group": "P-31c", "property": "electric field gradients and quadrupole couplings", "method": {"name": "r²SCAN", "program": "dft", "known_error": "In our tests on 74 crystals, 83 quadrupole couplings of various elements lay typically 10% from the measured ones, and within 25% four times in five, though small ones can be far off."}, "notes": ["The gradients are for atoms at rest. Vzz is the tensor's principal value of largest size. A coupling is the size of eQVzz/h, for the isotope's tabulated quadrupole moment Q (Stone, IAEA, INDC(NDS)-0833, 2021).", "Spin–orbit coupling is left out, which can move the gradients at and beside In. In our tests it moved some heavy elements' by next to nothing, and Bi's in Bi₂Se₃ by over half.", "The remaining notes are on the crystal's structure and ground state.", "The gap of a halide in r²SCAN is typically 25 to 35% too narrow, by our tests."], "values": {"sites": {"K": {"Vzz_1e21_V_per_m2": 1.56, "asymmetry": 0.0, "isotope": "39K", "quadrupole_coupling_size_MHz": 2.28, "highest_NQR_line_MHz": 1.14}, "In": {"Vzz_1e21_V_per_m2": 2.72, "asymmetry": 0.0, "Vzz_axis": "along c", "isotope": "115In", "quadrupole_coupling_size_MHz": 50.7, "highest_NQR_line_MHz": 8.46}, "Zr": {"Vzz_1e21_V_per_m2": 4.41, "asymmetry": 0.0, "isotope": "91Zr", "quadrupole_coupling_size_MHz": 18.8, "highest_NQR_line_MHz": 5.63}, "F": {"Vzz_1e21_V_per_m2": 2.48, "asymmetry": 0.39}}}, "structure": {"cell": {"a": 6.529, "c": 9.232}, "sites": [["K", "2c", "1/3", "2/3", 0.25], ["In", "2b", 0, 0, 0], ["Zr", "2d", "2/3", "1/3", 0.25], ["F", "12i", 0.0737, 0.4099, 0.6297]], "relaxed_in": "r²SCAN", "starting_structure": "a calculated one from the Alexandria database"}, "ground_state": {"method": "r²SCAN", "program": "dft", "energy_above_hull_meV_per_atom": 87, "magnetic_order": "none"}, "notes_on_the_results": {"notes": ["By Löwdin's projections, In's p orbital along the axis of Vzz holds 0.14 electrons, and the two across it 0.17 each on average. These counts move charge from anions to cations, so they compare only between sites with like neighbours, and to about 0.03 electron. In our tests an imbalance of under 0.2 electron followed the gradient poorly."]}, "run_times": {"this_property": ["r²SCAN single point with electric field gradients (18 atoms, 144 k-points): 22 s on 4 vCPUs (Intel Xeon).", "r²SCAN single point (18 atoms, 144 k-points): 35 s on 4 vCPUs (Intel Xeon).", "Together these used 3.8 vCPU-minutes."]}}